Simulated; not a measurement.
{"formula": "La8Ga2Ge", "space_group": "C2/m", "property": "orbital make-up of the electronic states", "method": {"name": "r²SCAN, with Löwdin's projections of the states", "program": "our DFT code", "known_error": "In our tests on 61 crystals, our DFT code and VASP agreed within 0.05 eV on a centre and 1 point on a share nine times in ten, but another choice of orbitals often changes a share by 10 to 60% of itself, and typically moves a centre by 0.1 eV, or by 0.3 for an early metal's d and 0.7 for a metal's p."}, "notes": ["Our DFT code projects the states on free atoms' orbitals, made orthogonal by Löwdin's method, and our own script averages over energy, so counts and shares are approximate.", "A shell's centre is the mean energy of the middle 80% of its filled states, over all its element's atoms, and its marks are the means around their 10% and 90% points. Its count includes its share of the bonds, so a formally empty shell has one too.", "Energies are from the Fermi level, and states are counted down to −12 eV, or −17 for La 5d, Ga 4s, Ga 4p, Ge 4s and Ge 4p. A shell may have gaps between its marks, so its centre is a mean and needn't be a level. Weight in a distant band can pull a mark far out, and the centre too.", "Densities of states are of both spins, and are converged to about 5%, except beside narrow peaks and in dips. Those at the Fermi level are averaged over about 0.1 eV, so beside a steep edge they take in its tail.", "The rest of the states lies in shells that aren't named, such as most elements' outer s, or in no orbital, as between the atoms. Most metals' empty p shells aren't projected on, so their neighbours' counts and shares take in part of that weight.", "The d shell of La is wide enough to take in part of the neighbours' states, so its weight in the filled states and at the Fermi level can be too high.", "The f shell of La is empty in the free atom, so its count is mixed in from other states, and its weight in the filled states and at the Fermi level depends much on the projection."], "structure": {"cell": {"a": 19.143, "b": 5.185, "c": 7.232, "beta": 109.54}, "sites": [["La", "4i", 0.0894, 0, 0.4613], ["La", "4i", 0.1591, 0, 0.9706], ["La", "4i", 0.2916, 0, 0.6859], ["La", "4i", 0.4944, 0, 0.2326], ["Ga", "4i", 0.3279, 0, 0.2806], ["Ge", "2a", 0, 0, 0]], "relaxed_in": "r²SCAN", "starting_structure": "a calculated one from the Alexandria database"}, "values": {"filled_shells": {"La 5d": {"electrons_per_atom": 2.2, "centre_eV": -1.27, "lower_mark_eV": -4.0, "upper_mark_eV": -0.2}, "La 4f": {"electrons_per_atom": 0.1, "centre_eV": -0.9, "lower_mark_eV": -2.7, "upper_mark_eV": -0.1}, "Ga 4s": {"electrons_per_atom": 1.2, "centre_eV": -5.83, "lower_mark_eV": -6.0, "upper_mark_eV": -5.4}, "Ga 4p": {"electrons_per_atom": 2.1, "centre_eV": -1.34, "lower_mark_eV": -2.2, "upper_mark_eV": -0.5}, "Ge 4s": {"electrons_per_atom": 1.3, "centre_eV": -8.14, "lower_mark_eV": -8.2, "upper_mark_eV": -7.8}, "Ge 4p": {"electrons_per_atom": 2.8, "centre_eV": -2.09, "lower_mark_eV": -2.7, "upper_mark_eV": -0.9}}, "states_at_the_fermi_level_per_eV_per_atom": 0.93, "mean_states_per_eV_per_atom_in_ranges_from_the_fermi_level": {"−1.5 to 0 eV": 1.02, "−0.3 to 0 eV": 0.98, "0 to 0.3 eV": 0.99, "0 to 1.5 eV": 1.46}, "shares_at_the_fermi_level_percent": {"La 5d": 76, "La 4f": 8, "Ga 4p": 5, "Ge 4p": 2, "the rest": 8}, "states_at_the_fermi_level_per_eV_per_atom_of_its_element": {"La 5d": 0.97, "La 4f": 0.1, "Ga 4s": 0.022, "Ga 4p": 0.25, "Ge 4s": 0.023, "Ge 4p": 0.23}}, "ground_state": {"method": "r²SCAN", "program": "our DFT code", "energy_above_hull_meV_per_atom": 62, "magnetic_order": "none"}, "notes_on_the_results": {"notes": ["Within 1.5 eV of the Fermi level the density of states, per eV and atom and averaged over about 0.1 eV, is highest (2.45) at the upper end of that range. Within 1.5 eV of the Fermi level it is lowest (0.87) at −0.40 eV."]}, "run_times": {"this_property": ["Our DFT code, r²SCAN single point with density of states (11 atoms, 245 k-points, 1,690-point k-mesh for the density of states): 78 s on 16 vCPUs (AMD EPYC)."]}}